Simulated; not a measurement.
{"formula": "Sc4O3N", "space_group": "Pm-3m", "property": "Bader charges", "method": {"name": "r²SCAN, with Bader's analysis of the density", "program": "our DFT code", "known_error": "In our tests on over 100 crystals, our DFT code's and VASP's mean charges of an element differed by 0.01 e in the median, and by about 0.3 e at most, in perchlorates, where our DFT code's match a calculation with all the electrons."}, "notes": ["Sites are numbered by element in the order of the structure's list, and are given only where an element's atoms differ by 0.05 e or more.", "A Bader charge is not an oxidation state: in a salt it's usually smaller, and in an alloy it also counts how the atoms share the space.", "Our own script averages the atoms' charges, and gives any maximum of the density on a bond between two like atoms of a non-metal or metalloid to those atoms.", "Electrons between the atoms, as in an electride, count as an atom's unless the density has a maximum there."], "structure": {"cell": {"a": 4.453}, "sites": [["Sc", "1a", 0, 0, 0], ["Sc", "3c", 0, 0.5, 0.5], ["O", "3d", 0.5, 0, 0], ["N", "1b", 0.5, 0.5, 0.5]], "relaxed_in": "r²SCAN", "starting_structure": "a calculated one from the Alexandria database"}, "values": {"mean_charges_e": {"Sc": 1.69, "O": -1.57, "N": -2.04}, "charges_of_unlike_sites_e": {"Sc1": 1.64, "Sc2": 1.71}, "mean_basin_volumes_Å3": {"Sc": 9.3, "O": 12.2, "N": 14.4}}, "ground_state": {"method": "r²SCAN", "program": "our DFT code", "energy_above_hull_meV_per_atom": 46, "magnetic_order": "none"}, "run_times": {"this_property": ["Our DFT code, r²SCAN single point with Bader charges (8 atoms, 11×11×11 k-mesh): 9 s on 4 vCPUs (AMD EPYC)."]}}